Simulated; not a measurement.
{"formula": "PbTe", "space_group": "Fm-3m", "property": "surface energy and band edges", "of": {"face": "(1 1 1)", "termination": "half a plane of Te, with Pb at 1.87 Å beneath it as cut"}, "method": {"name": "r²SCAN+rVV10 on a slab, with HSE06 for the band edges that are marked so", "program": "dft", "known_error": "In our tests on ten faces, ionisation energies were on average 0.4 eV off in HSE06 and 0.8 in r²SCAN, and up to 1.1 and 1.7 too low (MgO), and seven faces' affinities 0.3 and 0.4 eV off on average, and up to 0.9 and 1.2; the surface energy is untested."}, "notes": ["The cut leaves half of one plane on each side, and a face that ends in a whole plane can have very different values. The measurements needn't be of this ending.", "The cut breaks 16.4 Pb–Te (3.25 Å) bonds per nm², for the two new faces together.", "The slab is bare and stoichiometric. A learned potential (PET-OMat) chose its cut and starting positions, from which r²SCAN+rVV10 relaxed it, with its middle held. A reconstruction may have been missed.", "The remaining notes are on the crystal's structure and ground state.", "The ground state's two gaps alone don't show whether spin–orbit coupling has inverted the bands.", "Without spin–orbit coupling, the gap in r²SCAN+rVV10 of a compound of Pb, Bi or Po can be far wider than the real one, as it is in PbTe and Bi₂Te₃.", "With spin–orbit coupling a gap in r²SCAN+rVV10 is usually too narrow, unless the bands are inverted, so it needn't be nearer the real one than the gap without."], "caution": "Some of these results are doubtful; see the notes after them.", "values": {"surface_energy_J_per_m2": 0.6, "ionisation_energy_eV": 5.2, "electron_affinity_eV": 4.18, "ionisation_energy_hse06_eV": 5.29, "electron_affinity_hse06_eV": 4.15, "gap_at_face_eV": 1.02, "tensile_surface_stress_averaged_over_directions_N_per_m": 0.3, "outer_atoms_move_out_from_slab_middle_A": {"Te": 0.03}}, "measured": ["The measured electron affinity is 4.6 ± 0.3 eV, by photoemission (Spicer and Lapeyre, Physical Review, 1965).", "A measured value depends on the face, and on how clean and flat the surface was.", "Measured on PbTe (Fm-3m): electron affinity 4.6 eV.", "Measured on PbTe (cubic, Fm-3m): electron affinity 4.6 eV (298 K).", "Measured on PbTe (Fm-3m): electron affinity 4.7 eV.", "Measured on PbTe (Fm-3m): ionisation energy 5 eV (photoemission threshold).", "Measured on PbTe (Fm-3m): ionisation energy 5 eV (sum of gap and electron affinity)."], "structure": {"cell": {"a": 6.491}, "sites": [["Pb", "4a", 0, 0, 0], ["Te", "4b", 0.5, 0.5, 0.5]], "relaxed_in": "r²SCAN+rVV10", "starting_structure": "a calculated one from the Materials Project", "slab": {"atoms": 24, "thickness_A": 22.5, "surface_cell": {"a": 4.59, "b": 7.95, "gamma": 90.0}}}, "ground_state": {"method": "r²SCAN+rVV10", "program": "dft", "energy_above_hull_meV_per_atom": 0, "magnetic_order": "none"}, "notes_on_the_results": {"notes": ["The values leave out spin–orbit coupling, which takes the crystal's gap from 1.02 to 0.09 eV, and can move both band edges. If it inverts the bands, the real face may have states that cross the gap.", "Another cut of this face gives 0.48 J/m².", "The remaining notes are on the crystal's structure and ground state.", "The crystal's relaxation moved far from the starting structure.", "The crystal's relaxation began in space group Pnma with 8 atoms in the primitive cell, and ended within 0.03 Å of the higher symmetry of space group Fm-3m."]}, "run_times": {"this_property": ["The learned potential PET-OMat, first guess at the structure, which DFT may not use (2 atoms): 11 s on 4 vCPUs (AMD EPYC).", "The learned potential PET-OMat, screening and relaxations of candidate slabs, 3 runs (at most 128 atoms): from 19 s (1 face) to 57 s (8 faces) on 16 vCPUs, summing to 1.9 min.", "r²SCAN+rVV10 relaxation in a fixed cell, 2 runs (16 k-points, cell with vacuum, 4 steps): 13 s (10 atoms) and 19 s (14 atoms) on 4 vCPUs (AMD EPYC).", "r²SCAN+rVV10 relaxation in a fixed cell, 8 runs (cell with vacuum): from 16 s (16 atoms, 12 k-points, 5 steps) to 64 s (60 atoms, 6 k-points, 4 steps) on 16 vCPUs, summing to 4.0 min.", "r²SCAN+rVV10 single point, 12 runs: from 5 s (2 atoms, 200 k-points) to 24 s (22 atoms, 4 k-points, cell with vacuum) on 4 vCPUs (AMD EPYC), summing to 2.8 min.", "r²SCAN+rVV10 single point, 7 runs (cell with vacuum): from 12 s (24 atoms, 15 k-points) to 56 s (60 atoms, 8 k-points) on 16 vCPUs (AMD EPYC), summing to 2.7 min.", "r²SCAN+rVV10 single point with band energies, 5 runs (cell with vacuum): from 10 s (14 atoms, 25 k-points, bands at 17 k-points) to 1.7 min (60 atoms, 8 k-points, bands at 14 k-points) on 16 vCPUs (AMD EPYC), summing to 3.4 min.", "r²SCAN+rVV10 single point with band energies, 2 runs (2 atoms, bands at 1 k-point): 4 s (5×5×5 k-mesh) and 5 s (6×6×6 k-mesh) on 4 vCPUs (AMD EPYC).", "HSE06 single point with band energies (2 atoms, 6×6×6 k-mesh, bands at 1 k-point): 5 s on 16 vCPUs (Intel Xeon).", "HSE06 single point, 4 runs (cell with vacuum): from 30 s (10 atoms, 9 k-points) to 6.3 min (22 atoms, 4 k-points) on 16 vCPUs (AMD EPYC), summing to 13 min.", "HSE06 single point (44 atoms, 2 k-points, cell with vacuum): 9.6 min on 32 vCPUs (AMD EPYC).", "Together these used 12 vCPU-hours.", "These runs were for 5 cuts of its faces together."]}}